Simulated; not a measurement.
{"formula": "BaAg2SnSe4", "space_group": "Ama2", "property": "Mössbauer parameters", "of": {"nucleus": "119Sn"}, "method": {"name": "r²SCAN+rVV10", "program": "dft", "known_error": "In our tests its isomer shifts missed 27 measured ones by 0.12 mm/s on average, and its splittings were typically a quarter off, and too large for tin(II)."}, "notes": ["The parameters are for atoms at rest. Velocities are for the γ ray of 23.87 keV. The splitting has the sign of eQVzz, for the excited level's tabulated quadrupole moment Q of −132 mb (Stone, IAEA, INDC(NDS)-0833, 2021).", "The isomer shift is against CaSnO₃ or SnO₂, from the density at the nucleus by a straight line that is fitted to the measured shifts of 27 sites. How well it ranks similar crystals hasn't been tested.", "Spin–orbit coupling is left out, which can move the gradients at and beside Sn. In our tests it moved some heavy elements' by next to nothing, and Bi's in Bi₂Se₃ by over half.", "The remaining notes are on the crystal's structure and ground state.", "r²SCAN+rVV10 puts Cu's and Ag's filled d levels too high, so such a compound's gap is typically 0.6 to 1.1 eV too narrow, and can close."], "values": {"sites": {"Sn": {"isomer_shift_mm_per_s": 1.64, "quadrupole_splitting_mm_per_s": 0.51, "Vzz_1e21_V_per_m2": -6.05, "asymmetry": 0.34, "Vzz_axis": "towards a neighbouring Se"}}}, "structure": {"cell": {"a": 11.717, "b": 11.24, "c": 6.947}, "sites": [["Ag", "8c", 0.1302, 0.2054, 0], ["Ba", "4a", 0, 0, 0.4171], ["Sn", "4b", 0.25, 0.355, 0.5006], ["Se", "4b", 0.25, 0.0475, 0.1976], ["Se", "4b", 0.25, 0.4063, 0.1479], ["Se", "8c", 0.0767, 0.2493, 0.6412]], "relaxed_in": "r²SCAN+rVV10", "starting_structure": "a calculated one from the Open Quantum Materials Database"}, "ground_state": {"method": "r²SCAN+rVV10", "program": "dft", "energy_above_hull_meV_per_atom": 12, "magnetic_order": "none"}, "notes_on_the_results": {"notes": ["By Löwdin's projections, Sn's valence shell holds 1.26 s and 2.05 p electrons, of which the p orbital along the axis of Vzz holds 0.70 electrons, and the two across it 0.67 each on average. These counts move charge from anions to cations, so they compare only between sites with like neighbours, and to about 0.03 electron. In our tests an imbalance of under 0.2 electron followed the gradient poorly. In a few test crystals an s electron was worth about +3.6 mm/s of shift, and a p electron −0.4.", "The remaining notes are on the crystal's structure and ground state.", "The crystal lies 12 meV per atom above another structure of this formula, a measured one (COD 4000566) in space group I222."]}, "run_times": {"this_property": ["r²SCAN+rVV10 single point with electric field gradients (16 atoms, 108 k-points): 21 s on 16 vCPUs (AMD EPYC).", "r²SCAN+rVV10 single point (16 atoms, 108 k-points): 21 s on 16 vCPUs (AMD EPYC).", "Together these used 11 vCPU-minutes."]}}